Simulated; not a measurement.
{"series": "Knocking F, kicked with any ligands of its own, off bare cubic TaN(100), along the normal, after a modification (4 in the cell, or 5.2 per nm²)", "what_changes": "the modifier, and with it the site", "about": "These values are gathered from the members' own records, and the series may have further members that aren't given here. A pair of members is compared in the methods that have both. The methods disagree on it if two put it in opposite orders, each by more than any stated margin, and it's otherwise too close to tell if one is within that margin. Signs are counted likewise. A percentage is null where the mean size is within the margin. Agreement between methods doesn't show that they're right.", "quantities": [{"quantity": "the least kick that takes it off, in eV", "methods_and_checks": ["Molecular dynamics in r²SCAN in VASP, on few k-points, with each threshold found to within 3%. Where surfaces are compared, each has one site, chosen for its few bonds to the host, and beside a foreign atom if any is. It needn't be the easiest site. A group's atoms all get the same velocity, and the threshold for a recoil of just one of them could be quite different. A sample was searched again in other functionals. Three thresholds in r²SCAN were checked against electron-beam damage. A threshold's largest part is the energy to free an atom, which was checked by 24 elements' cohesive energies, without zero-point or spin–orbit terms. In r²SCAN those are a mean of 0.36 eV (6%) off, and the differences between elements 0.51 eV (25%), of which 94% have the right sign. The three thresholds meet the marks that were set beforehand, and those differences miss theirs, of 20%. Neither check has a surface of this sort, so it's unchecked."], "members": [{"member": "N replaced by 3 F: F from atom 46, with 2 bonds to Ta", "note": "The modifier has parted the slab's top layers from the rest. Its own record lists doubts.", "r²SCAN": 6.14}, {"member": "added F: F from atom 64, with 1 bond to Ta", "note": "Its own record lists doubts.", "r²SCAN": 6.0}]}, {"quantity": "the frozen removal energy, in eV", "methods_and_checks": ["In VASP, on few k-points. The energy to take the kicked atoms far away with every atom frozen, theirs and the slab's, as single points on the r²SCAN structure. The slab and the free atoms are each neutral, and each the lowest that a few starting spins led to. The other methods start from r²SCAN's electronic states, and only rVV10 has long-range dispersion. Nothing relaxes, so it's more than a desorption energy. It can't be measured."], "members": [{"member": "N replaced by 3 F: F from atom 46, with 2 bonds to Ta", "note": "Its own record lists doubts.", "r²SCAN": 6.06, "r²SCAN+rVV10": 6.14, "PBEsol": 6.23, "RPBE": 5.54}, {"member": "added F: F from atom 64, with 1 bond to Ta", "note": "Its own record lists doubts.", "r²SCAN": 6.01, "r²SCAN+rVV10": 6.07, "PBEsol": 6.18, "RPBE": 5.62}], "agreement": {"margin": 0.1, "all methods": {"on_each_member's_sign": {"agree": 2, "disagree": 0}, "on_each_pair's_order": {"agree": 0, "disagree": 0, "too_close_to_tell": 1}}, "r²SCAN+rVV10 against r²SCAN": {"on_each_member's_sign": {"agree": 2, "disagree": 0}, "on_each_pair's_order": {"agree": 0, "disagree": 0, "too_close_to_tell": 1}, "mean_difference": 0.07, "mean_absolute_difference_as_percent_of_the_mean_size": 1.2, "mean_absolute_difference_in_changes_between_members_as_percent_of_their_mean_size": null}, "PBEsol against r²SCAN": {"on_each_member's_sign": {"agree": 2, "disagree": 0}, "on_each_pair's_order": {"agree": 0, "disagree": 0, "too_close_to_tell": 1}, "mean_difference": 0.17, "mean_absolute_difference_as_percent_of_the_mean_size": 2.8, "mean_absolute_difference_in_changes_between_members_as_percent_of_their_mean_size": null}, "RPBE against r²SCAN": {"on_each_member's_sign": {"agree": 2, "disagree": 0}, "on_each_pair's_order": {"agree": 0, "disagree": 0, "too_close_to_tell": 1}, "mean_difference": -0.455, "mean_absolute_difference_as_percent_of_the_mean_size": 7.5, "mean_absolute_difference_in_changes_between_members_as_percent_of_their_mean_size": null}}}]}